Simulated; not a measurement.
{"formula": "Hf3ZrCo2", "space_group": "Pmc2_1", "property": "Bader charges", "method": {"name": "r²SCAN, with Bader's analysis of the density", "program": "our DFT code", "known_error": "In our tests on over 100 crystals, our DFT code's and VASP's mean charges of an element differed by 0.01 e in the median, and by about 0.3 e at most, in perchlorates, where our DFT code's match a calculation with all the electrons."}, "notes": ["Sites are numbered by element in the order of the structure's list, and are given only where an element's atoms differ by 0.05 e or more.", "A Bader charge is not an oxidation state: in a salt it's usually smaller, and in an alloy it also counts how the atoms share the space.", "Our own script averages the atoms' charges, and gives any maximum of the density on a bond between two like atoms of a non-metal or metalloid to those atoms.", "Electrons between the atoms, as in an electride, count as an atom's unless the density has a maximum there.", "The values leave out spin–orbit coupling.", "The remaining notes are on the crystal's structure and ground state.", "r²SCAN puts the magnetic metals Cr, Fe and Co too low in energy beside many of their compounds, so one that has been made can seem unstable, most of all where that element is among its competing phases."], "structure": {"cell": {"a": 4.387, "b": 7.799, "c": 6.338}, "sites": [["Hf", "2a", 0, 0.077, 0], ["Hf", "2a", 0, 0.335, 0.366], ["Hf", "2b", 0.5, 0.1629, 0.66], ["Zr", "2b", 0.5, 0.4191, 0.0251], ["Co", "2a", 0, 0.3328, 0.7658], ["Co", "2b", 0.5, 0.1633, 0.2591]], "relaxed_in": "r²SCAN", "starting_structure": "a calculated one from the Alexandria database"}, "values": {"mean_charges_e": {"Hf": 1.09, "Zr": 1.21, "Co": -2.24}, "charges_of_unlike_sites_e": {"Hf1": 1.17, "Hf2": 1.05, "Hf3": 1.06}, "mean_basin_volumes_Å3": {"Hf": 16.2, "Zr": 16.0, "Co": 22.0}}, "ground_state": {"method": "r²SCAN", "program": "our DFT code", "energy_above_hull_meV_per_atom": 68, "magnetic_order": "none"}, "run_times": {"this_property": ["Our DFT code, r²SCAN single point with Bader charges (12 atoms, 420 k-points): 54 s on 16 vCPUs (AMD EPYC)."]}}